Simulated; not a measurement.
{"formula": "Li3MnV2S6", "space_group": "C2/m", "property": "magnetic ground state among collinear orders", "method": {"name": "r²SCAN", "program": "dft", "known_error": "On metals of V to Ni other than oxides and halides in our tests, it told rightly whether a magnet has a net moment or is an antiferromagnet in 82 of 96, made strong magnets' net moments 14% too large on average, and gave moments to 13 of 22 that have no magnetic order. Its competing phases and elements may have used any of our builds. Put on one zero, their energies agreed within 0.13 meV per atom in nine of ten, but about one magnetic run in fifty ended in another state."}, "notes": ["The moments are spins alone, and a site's is that within a sphere whose radius is about 0.4 of its atom's shortest bond.", "A label such as S1 counts that element's sites, in the structure's order.", "The polarisation is averaged over about 0.1 eV.", "r²SCAN can give a metal moments that are too large, or that the real one lacks, and can choose the wrong order."], "caution": "Some of these results are doubtful; see the notes after them.", "values": {"magnetic_order": "ferromagnetic", "kind_of_order_is_decided_in_this_method": false, "net_moment_μB_per_formula_unit": 8.0, "magnetisation_T": 0.48, "site_moments_μB": {"Mn": 3.74, "V": 1.76, "S1": -0.03, "S2": -0.05}, "spin_polarisation_at_fermi_level_percent": 100, "whole_band_gap_of_the_insulating_spin_eV": 1.63, "list_of_orders": [{"order": "parallel spins", "energy_meV_per_magnetic_atom": 0}, {"order": "spins opposed in none of the V–V pairs at 3.18 Å, none of the Mn–V pairs at 3.50 Å, none at 3.60 Å and all at 6.26 Å", "energy_meV_per_magnetic_atom": 2.3}, {"order": "spins opposed in none of the V–V pairs at 3.18 Å, none of the Mn–V pairs at 3.50 Å, all at 3.60 Å and none at 6.26 Å", "energy_meV_per_magnetic_atom": 7.6}, {"order": "Mn opposed to V (spins opposed in none of the V–V pairs at 3.18 Å, all of the Mn–V pairs at 3.50 Å, all at 3.60 Å and all at 6.26 Å)", "energy_meV_per_magnetic_atom": 34}, {"order": "spins opposed in all of the V–V pairs at 3.18 Å, half of the Mn–V pairs at 3.50 Å, none at 3.60 Å and half at 6.26 Å", "energy_meV_per_magnetic_atom": 89}]}, "structure": {"cell": {"a": 6.238, "b": 10.383, "c": 6.337, "beta": 109.61}, "sites": [["Li", "2a", 0, 0, 0], ["Li", "4g", 0, 0.3291, 0], ["Mn", "2d", 0, 0.5, 0.5], ["V", "4h", 0, 0.153, 0.5], ["S", "4i", 0.2414, 0, 0.7442], ["S", "8j", 0.2368, 0.3342, 0.7192]], "relaxed_in": "r²SCAN", "starting_structure": "a calculated one from the Alexandria database"}, "ground_state": {"method": "r²SCAN", "program": "dft", "energy_above_hull_meV_per_atom": 12}, "notes_on_the_results": {"notes": ["By their coarse meshes of k-points, the list's energies can be several meV off.", "The magnetic order is undecided, since the lowest states are too close to rank with confidence. One of them has opposed spins and no net moment, and the values are for another.", "This is the lowest state found from 14 collinear starts. The list's distances and energies, per Mn or V atom, are from rougher runs with fewer k-points, on the structure relaxed from parallel spins. With the full k-points, and relaxed only where that promised a gain, the best other state lies 2.3 meV per Mn or V atom higher. The list leaves out further states, from +8.5 up.", "It is a half-metal, with its gap in the minority spin.", "The ground state's bands, in r²SCAN, touch or overlap only slightly, and that functional can close a real gap."]}}